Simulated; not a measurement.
{"material": "YRh on Ge(001)", "family": "metallic compounds on silicon and germanium", "design": {"semiconductor": "Ge", "face": "(001)", "contact": "YRh"}, "name": "YRh on Ge(001)", "semiconductor": "Ge", "semiconductor_face": "(001)", "contact": "YRh", "contact_structure": "relaxed from COD 2310893", "contact_space_group": "Pm-3m", "spin": "none, so any magnetic order is left out", "terminating_element": null, "segregated_element": null, "method": "Periodic cells of alternating semiconductor and contact, each with two interfaces and its own orientation of the contact, which takes the strain. The learned potential PET-MAD chose each cell's endings and arrangement. Our DFT code then relaxed all but the semiconductor's middle in r²SCAN (PAW, 480 eV). A barrier joins r²SCAN's Fermi level to the bulk's HSE06 band edges through the electrostatic potential in that middle, with spin–orbit coupling in the valence edge. It and the interface energy are means of the cell's two interfaces. The interface energy is against the bulk semiconductor and the strained contact, whose strain energy is the learned potential's, at the chemical potentials given, which are in the middle of any range that is left free, and against the pure element for any added atoms. That with no reservoir has each cell at the potentials that favour it least, of those that the two crystals allow. A relaxation has settled once its forces are under 0.12 eV/Å and the next step promises under 0.03 eV, or once they are under 0.35 eV/Å and two steps have gained under 0.03 eV.", "check_against_measurements": {"summary": "This method failed its comparison with measurements on such contacts. Against published barriers of 12 compound contacts on Si and Ge, half of them sputtered nitrides and most with one reading, it was 0.30 eV off (root mean square). The difference between two contacts was 0.36 eV off, which is worse than the 0.26 eV of predicting none, and had the right sign in only 7 of 18 pairs that differ by 0.2 eV or more. Three of the nitrides, including the worst miss, had an amorphous layer at the interface, which the calculation lacks, but it fails without them too. SiGe and interface energies are unchecked. So these values are this method's, and aren't known to be a real contact's.", "properties": {}}, "known_limit": "In the comparison with measurements, six of the seven contacts on Ge whose electron barriers were calculated under 0.35 eV measure 0.49 to 0.60 eV. So a low calculated electron barrier on Ge, or a high one for holes, is probably not a real contact's.", "notes": ["every interface is clean and at 0 K; the search lets the outer 3 to 4 Å of each crystal mix, which for a reactive metal can take up most or all of the contact, as that may be only 11 Å thick", "the search is short and can miss the lowest arrangement, and the barriers have no image lowering or band bending", "the k-mesh is shifted to leave out the zone's centre, so states at a band's very edge aren't sampled; a negative barrier means that the Fermi level lies in the band, and its size is rough", "VASP supplied the band edges' small steps from the k-mesh to the true extrema, and the spin–orbit shift"], "caution": "Some of these results are doubtful; see the notes after them.", "electron_barrier_eV": 0.35, "hole_barrier_eV": 0.31, "hse06_band_gap_eV": 0.65, "interface_energy_J_per_m2": -0.3, "interface_energy_with_no_reservoir_J_per_m2": -0.02, "values_are": "means over the cells", "cells_without_a_result": 0, "barrier_standard_error_eV": 0.07, "barrier_standard_error_is": "from the difference between a cell's two interfaces", "chemical_potentials_against_the_elements_eV": {"Ge": 0.0, "Y": -0.89, "Rh": -0.89}, "cells": [{"contact_face": "(110)", "contact_strains_percent": [1.8, -4.1], "area_angstrom2": 96.6, "formula": "Ge108Rh35Y38", "electron_barrier_eV": 0.36, "hole_barrier_eV": 0.29, "interface_energy_J_per_m2": -0.31, "rough_electron_barriers_at_the_semiconductors_upper_and_lower_faces_from_the_field_in_its_middle_eV": [0.55, 0.18], "k_mesh": [4, 2, 1], "largest_force_eV_per_angstrom": 0.083, "relaxation_settled": true, "thickest_mixed_layer_angstrom": 3.8, "contact_atoms": 73, "contact_atoms_over_3.6_angstrom_from_the_semiconductors": 29, "structure_from_the_learned_potential": {"lattice_angstrom": [[8.027, 0.0, 0.0], [0.0, 12.04, 0.0], [-2.419, 3.206, 40.119]], "species": ["Rh", "Rh", "Rh", "Rh", "Rh", "Rh", "Y", "Y", "Y", "Y", "Y", "Y", "Rh", "Ge", "Rh", "Ge", "Ge", "Ge", "Y", "Y", "Rh", "Ge", "Rh", "Rh", "Y", "Y", "Rh", "Y", "Ge", "Y", "Y", "Ge", "Ge", "Ge", "Ge", "Ge", "Ge", "Ge", "Ge", "Ge", "Ge", "Ge", "Ge", "Ge", "Ge", "Ge", "Ge", "Ge", "Ge", "Ge", "Ge", "Ge", "Ge", "Ge", "Ge", "Ge", "Ge", "Ge", "Ge", "Ge", "Ge", "Ge", "Ge", "Ge", "Ge", "Ge", "Ge", "Ge", "Ge", "Ge", "Ge", "Ge", "Ge", "Ge", "Ge", "Ge", "Ge", "Ge", "Ge", "Ge", "Ge", "Ge", "Ge", "Ge", "Ge", "Ge", "Ge", "Ge", "Ge", "Ge", "Ge", "Ge", "Ge", "Ge", "Ge", "Ge", "Ge", "Ge", "Ge", "Ge", "Ge", "Ge", "Ge", "Ge", "Ge", "Ge", "Ge", "Ge", "Ge", "Ge", "Ge", "Ge", "Ge", "Ge", "Ge", "Ge", "Ge", "Ge", "Ge", "Ge", "Ge", "Ge", "Y", "Ge", "Ge", "Ge", "Rh", "Y", "Ge", "Ge", "Ge", "Y", "Rh", "Ge", "Rh", "Ge", "Y", "Ge", "Y", "Y", "Ge", "Y", "Rh", "Rh", "Ge", "Rh", "Y", "Y", "Y", "Rh", "Rh", "Y", "Y", "Y", "Rh", "Rh", "Rh", "Y", "Rh", "Y", "Rh", "Y", "Rh", "Y", "Rh", "Y", "Rh", "Y", "Rh", "Y", "Rh", "Y", "Rh", "Y", "Rh", "Y", "Rh", "Y", "Rh", "Y", "Rh"], "cartesian_positions_angstrom": [[5.558, 3.72, -16.134], [0.422, 1.598, -16.1], [2.869, 5.727, -16.066], [5.675, 9.631, -15.99], [3.184, 11.726, -16.01], [0.262, 7.575, -16.003], [0.31, 10.677, -15.994], [2.92, 8.736, -15.744], [5.842, 0.81, -15.732], [0.19, 4.532, -15.719], [2.968, 2.699, -15.693], [5.56, 6.622, -15.633], [1.462, 12.002, -13.791], [3.788, 0.608, -13.682], [0.146, 9.156, -13.694], [5.104, 3.882, -13.707], [7.855, 6.695, -13.679], [0.077, 1.97, -13.699], [2.676, 5.801, -13.373], [5.514, 9.959, -13.296], [2.466, 2.651, -12.769], [2.139, 9.974, -12.703], [5.738, 1.725, -12.608], [5.792, 5.942, -12.551], [7.879, 4.107, -11.662], [7.971, 11.978, -11.451], [3.845, 9.224, -11.228], [8.056, 8.112, -11.117], [4.169, 6.892, -11.03], [3.88, 0.17, -10.794], [4.087, 3.886, -10.823], [1.747, 2.11, -10.258], [6.18, 1.972, -10.124], [5.936, 9.984, -10.161], [1.914, 5.991, -10.157], [1.865, 10.083, -9.932], [6.264, 6.01, -9.946], [6.059, 12.005, -8.599], [1.919, 4.0, -8.608], [1.922, 0.142, -8.548], [2.013, 7.994, -8.563], [6.09, 3.95, -8.528], [6.111, 8.074, -8.521], [4.01, 0.031, -7.163], [3.986, 4.004, -7.169], [4.048, 8.022, -7.163], [7.998, 12.025, -7.087], [0.015, 4.018, -7.063], [0.054, 8.025, -7.065], [4.014, 2.018, -5.701], [4.015, 6.019, -5.715], [4.009, 10.036, -5.723], [-0.004, 1.997, -5.671], [0.001, 6.03, -5.655], [0.01, 10.021, -5.659], [6.02, 10.033, -4.257], [6.02, 2.007, -4.257], [6.02, 6.02, -4.257], [2.007, 10.033, -4.257], [2.007, 2.007, -4.257], [2.007, 6.02, -4.257], [6.02, 12.04, -2.838], [6.02, 4.013, -2.838], [6.02, 8.027, -2.838], [2.007, 12.04, -2.838], [2.007, 4.013, -2.838], [2.007, 8.027, -2.838], [0.0, 8.027, -1.419], [0.0, 0.0, -1.419], [0.0, 4.013, -1.419], [4.013, 8.027, -1.419], [4.013, 0.0, -1.419], [4.013, 4.013, -1.419], [0.0, 10.033, 0.0], [0.0, 2.007, 0.0], [0.0, 6.02, 0.0], [4.013, 10.033, 0.0], [4.013, 2.007, 0.0], [4.013, 6.02, 0.0], [2.007, 6.02, 1.419], [2.007, 10.033, 1.419], [2.007, 2.007, 1.419], [6.02, 6.02, 1.419], [6.02, 10.033, 1.419], [6.02, 2.007, 1.419], [2.007, 8.027, 2.838], [2.007, 12.04, 2.838], [2.007, 4.013, 2.838], [6.02, 8.027, 2.838], [6.02, 12.04, 2.838], [6.02, 4.013, 2.838], [4.013, 4.013, 4.257], [4.013, 8.027, 4.257], [4.013, 0.0, 4.257], [8.027, 4.013, 4.257], [8.027, 8.027, 4.257], [8.027, 0.0, 4.257], [4.04, 6.03, 5.731], [3.981, 10.027, 5.623], [4.019, 1.999, 5.668], [8.041, 6.019, 5.708], [7.984, 10.024, 5.686], [8.025, 2.021, 5.699], [2.012, 10.087, 7.048], [5.924, 9.915, 7.067], [2.034, 2.037, 7.103], [6.0, 2.06, 7.126], [2.014, 6.032, 7.16], [6.065, 6.016, 7.196], [5.999, 11.967, 8.344], [1.944, 8.134, 8.488], [1.973, 0.02, 8.54], [2.198, 4.002, 8.587], [6.033, 4.025, 8.669], [5.911, 8.002, 8.686], [7.873, 11.355, 9.811], [0.154, 3.629, 9.872], [4.12, 12.032, 9.908], [0.006, 8.798, 9.906], [3.762, 7.952, 10.141], [4.076, 4.332, 10.333], [0.315, 5.705, 11.23], [1.784, 1.338, 11.423], [4.717, 1.957, 11.449], [4.076, 10.142, 11.528], [6.96, 0.672, 11.724], [3.022, 6.202, 11.771], [6.036, 7.423, 12.015], [1.227, 7.987, 12.037], [1.655, 10.642, 12.392], [1.822, 4.073, 12.379], [7.019, 3.374, 12.705], [5.142, 0.372, 13.473], [6.116, 10.124, 13.58], [0.365, 9.16, 14.011], [3.816, 6.64, 14.094], [3.798, 3.532, 14.372], [2.866, 0.56, 14.35], [0.885, 6.066, 14.32], [0.127, 0.031, 14.425], [6.091, 5.534, 14.48], [3.366, 9.592, 14.466], [1.076, 2.859, 14.482], [5.844, 8.025, 14.799], [6.073, 1.886, 15.165], [1.885, 10.885, 16.763], [4.613, 11.872, 16.796], [7.34, 3.916, 16.755], [7.23, 9.77, 16.798], [1.991, 4.821, 16.866], [7.312, 6.807, 16.837], [4.563, 5.916, 16.936], [1.954, 1.848, 16.962], [1.9, 7.886, 16.943], [7.287, 0.836, 17.067], [4.652, 2.835, 17.072], [4.525, 8.932, 17.095], [3.244, 3.866, 19.392], [5.951, 4.846, 19.277], [3.235, 9.91, 19.366], [5.933, 10.875, 19.302], [0.576, 5.843, 19.321], [3.225, 6.896, 19.324], [5.951, 1.831, 19.398], [0.59, 2.815, 19.327], [0.606, 11.826, 19.381], [3.286, 0.837, 19.315], [5.932, 7.873, 19.375], [0.55, 8.852, 19.252], [1.971, 1.857, 21.823], [4.633, 2.886, 21.792], [1.86, 7.889, 21.746], [4.551, 8.845, 21.878], [7.359, 3.864, 21.728], [1.954, 4.882, 21.86], [4.551, 11.811, 21.797], [7.306, 0.802, 21.844], [7.215, 9.857, 21.787], [1.87, 10.892, 21.907], [4.604, 5.866, 21.71], [7.236, 6.839, 21.858]]}, "structure_relaxed_in_r2scan": {"lattice_angstrom": [[8.027, 0.0, 0.0], [0.0, 12.04, 0.0], [-2.391, 3.191, 40.141]], "species": ["Rh", "Rh", "Rh", "Rh", "Rh", "Rh", "Y", "Y", "Y", "Y", "Y", "Y", "Rh", "Ge", "Rh", "Ge", "Ge", "Ge", "Y", "Y", "Rh", "Ge", "Rh", "Rh", "Y", "Y", "Rh", "Y", "Ge", "Y", "Y", "Ge", "Ge", "Ge", "Ge", "Ge", "Ge", "Ge", "Ge", "Ge", "Ge", "Ge", "Ge", "Ge", "Ge", "Ge", "Ge", "Ge", "Ge", "Ge", "Ge", "Ge", "Ge", "Ge", "Ge", "Ge", "Ge", "Ge", "Ge", "Ge", "Ge", "Ge", "Ge", "Ge", "Ge", "Ge", "Ge", "Ge", "Ge", "Ge", "Ge", "Ge", "Ge", "Ge", "Ge", "Ge", "Ge", "Ge", "Ge", "Ge", "Ge", "Ge", "Ge", "Ge", "Ge", "Ge", "Ge", "Ge", "Ge", "Ge", "Ge", "Ge", "Ge", "Ge", "Ge", "Ge", "Ge", "Ge", "Ge", "Ge", "Ge", "Ge", "Ge", "Ge", "Ge", "Ge", "Ge", "Ge", "Ge", "Ge", "Ge", "Ge", "Ge", "Ge", "Ge", "Ge", "Ge", "Ge", "Ge", "Ge", "Ge", "Ge", "Y", "Ge", "Ge", "Ge", "Rh", "Y", "Ge", "Ge", "Ge", "Y", "Rh", "Ge", "Rh", "Ge", "Y", "Ge", "Y", "Y", "Ge", "Y", "Rh", "Rh", "Ge", "Rh", "Y", "Y", "Y", "Rh", "Rh", "Y", "Y", "Y", "Rh", "Rh", "Rh", "Y", "Rh", "Y", "Rh", "Y", "Rh", "Y", "Rh", "Y", "Rh", "Y", "Rh", "Y", "Rh", "Y", "Rh", "Y", "Rh", "Y", "Rh", "Y", "Rh", "Y", "Rh"], "cartesian_positions_angstrom": [[5.522, 3.78, -16.092], [0.396, 1.607, -16.119], [2.846, 5.743, -16.043], [5.642, 9.675, -16.007], [3.163, 11.751, -16.013], [0.26, 7.604, -15.99], [0.292, 10.717, -16.0], [2.903, 8.755, -15.766], [5.81, 0.838, -15.781], [0.166, 4.555, -15.736], [2.915, 2.699, -15.683], [5.556, 6.656, -15.649], [1.494, 11.997, -13.759], [3.807, 0.578, -13.692], [0.18, 9.174, -13.701], [5.017, 3.849, -13.688], [7.842, 6.704, -13.662], [0.084, 1.936, -13.729], [2.667, 5.867, -13.366], [5.546, 9.882, -13.29], [2.49, 2.659, -12.793], [2.13, 9.99, -12.669], [5.752, 1.669, -12.665], [5.768, 5.883, -12.558], [7.935, 4.099, -11.666], [7.945, 12.001, -11.406], [3.763, 9.186, -11.193], [8.111, 8.108, -11.111], [4.223, 6.876, -10.997], [3.867, 0.158, -10.8], [4.082, 3.883, -10.795], [1.779, 2.103, -10.236], [6.14, 1.973, -10.136], [5.897, 9.948, -10.169], [1.935, 5.997, -10.134], [1.805, 10.098, -9.904], [6.332, 5.984, -9.952], [6.047, 11.994, -8.61], [1.928, 3.979, -8.57], [1.933, 0.142, -8.53], [2.047, 8.002, -8.552], [6.095, 3.937, -8.521], [6.114, 8.063, -8.519], [4.015, 0.03, -7.144], [3.999, 4.002, -7.151], [4.061, 8.017, -7.149], [7.987, 12.03, -7.092], [0.014, 4.008, -7.053], [0.062, 8.017, -7.066], [4.017, 2.014, -5.697], [4.017, 6.02, -5.711], [4.01, 10.031, -5.721], [-0.005, 1.994, -5.665], [0.0, 6.024, -5.656], [0.011, 10.022, -5.668], [6.02, 10.033, -4.257], [6.02, 2.007, -4.257], [6.02, 6.02, -4.257], [2.007, 10.033, -4.257], [2.007, 2.007, -4.257], [2.007, 6.02, -4.257], [6.02, 12.04, -2.838], [6.02, 4.013, -2.838], [6.02, 8.027, -2.838], [2.007, 12.04, -2.838], [2.007, 4.013, -2.838], [2.007, 8.027, -2.838], [0.0, 8.027, -1.419], [0.0, 0.0, -1.419], [0.0, 4.013, -1.419], [4.013, 8.027, -1.419], [4.013, 0.0, -1.419], [4.013, 4.013, -1.419], [0.0, 10.033, 0.0], [0.0, 2.007, 0.0], [0.0, 6.02, 0.0], [4.013, 10.033, 0.0], [4.013, 2.007, 0.0], [4.013, 6.02, 0.0], [2.007, 6.02, 1.419], [2.007, 10.033, 1.419], [2.007, 2.007, 1.419], [6.02, 6.02, 1.419], [6.02, 10.033, 1.419], [6.02, 2.007, 1.419], [2.007, 8.027, 2.838], [2.007, 12.04, 2.838], [2.007, 4.013, 2.838], [6.02, 8.027, 2.838], [6.02, 12.04, 2.838], [6.02, 4.013, 2.838], [4.013, 4.013, 4.257], [4.013, 8.027, 4.257], [4.013, 0.0, 4.257], [8.027, 4.013, 4.257], [8.027, 8.027, 4.257], [8.027, 0.0, 4.257], [4.034, 6.033, 5.73], [3.983, 10.03, 5.616], [4.017, 1.995, 5.664], [8.033, 6.019, 5.702], [7.986, 10.027, 5.68], [8.024, 2.022, 5.693], [2.014, 10.08, 7.044], [5.928, 9.926, 7.057], [2.03, 2.048, 7.101], [5.998, 2.054, 7.107], [2.007, 6.024, 7.157], [6.057, 6.021, 7.182], [6.026, 11.974, 8.334], [1.94, 8.124, 8.474], [1.989, 0.025, 8.533], [2.179, 3.998, 8.609], [6.006, 4.015, 8.626], [5.901, 8.02, 8.668], [7.898, 11.35, 9.82], [0.101, 3.643, 9.875], [4.154, 12.024, 9.91], [0.008, 8.781, 9.89], [3.751, 7.967, 10.132], [4.089, 4.328, 10.325], [0.316, 5.686, 11.283], [1.79, 1.37, 11.386], [4.708, 1.942, 11.43], [4.069, 10.143, 11.521], [6.967, 0.673, 11.726], [3.077, 6.198, 11.753], [6.019, 7.409, 12.027], [1.209, 7.969, 12.019], [1.65, 10.669, 12.356], [1.854, 4.103, 12.392], [7.044, 3.374, 12.724], [5.186, 0.333, 13.473], [6.156, 10.117, 13.602], [0.382, 9.184, 13.961], [3.789, 6.674, 14.115], [3.827, 3.57, 14.377], [2.9, 0.59, 14.33], [0.874, 6.102, 14.307], [0.155, 0.075, 14.43], [6.067, 5.562, 14.465], [3.376, 9.609, 14.463], [1.173, 2.856, 14.489], [5.884, 8.016, 14.811], [6.019, 1.85, 15.186], [1.87, 10.889, 16.805], [4.584, 11.834, 16.852], [7.34, 3.904, 16.736], [7.217, 9.767, 16.756], [1.994, 4.798, 16.883], [7.325, 6.78, 16.846], [4.569, 5.918, 16.951], [1.954, 1.834, 17.0], [1.908, 7.877, 16.923], [7.26, 0.816, 17.059], [4.654, 2.818, 17.069], [4.506, 8.942, 17.089], [3.245, 3.863, 19.414], [5.953, 4.837, 19.287], [3.234, 9.889, 19.396], [5.938, 10.873, 19.322], [0.581, 5.842, 19.319], [3.23, 6.893, 19.343], [5.95, 1.828, 19.399], [0.591, 2.808, 19.338], [0.598, 11.815, 19.398], [3.282, 0.834, 19.358], [5.938, 7.881, 19.364], [0.556, 8.853, 19.261], [1.973, 1.839, 21.835], [4.642, 2.87, 21.792], [1.858, 7.877, 21.792], [4.56, 8.838, 21.873], [7.365, 3.862, 21.726], [1.958, 4.882, 21.844], [4.561, 11.812, 21.818], [7.298, 0.808, 21.856], [7.228, 9.851, 21.803], [1.877, 10.87, 21.897], [4.612, 5.873, 21.72], [7.24, 6.839, 21.839]]}}, {"contact_face": "(100)", "contact_strains_percent": [5.1, 5.1], "area_angstrom2": 64.4, "formula": "Ge61Rh20Y23", "electron_barrier_eV": 0.3, "hole_barrier_eV": 0.35, "interface_energy_J_per_m2": -0.59, "rough_electron_barriers_at_the_semiconductors_upper_and_lower_faces_from_the_field_in_its_middle_eV": [0.51, 0.1], "depth_of_the_deepest_atom_whose_bonding_differs_from_the_bulks_angstrom": 4.2, "k_mesh": [4, 4, 1], "largest_force_eV_per_angstrom": 0.073, "relaxation_settled": true, "thickest_mixed_layer_angstrom": 3.1, "contact_atoms": 43, "contact_atoms_over_3.6_angstrom_from_the_semiconductors": 14, "structure_from_the_learned_potential": {"lattice_angstrom": [[8.027, 0.0, 0.0], [0.0, 8.027, 0.0], [-1.679, 3.733, 35.105]], "species": ["Y", "Y", "Y", "Y", "Y", "Ge", "Rh", "Rh", "Rh", "Rh", "Ge", "Ge", "Ge", "Rh", "Y", "Y", "Y", "Y", "Ge", "Ge", "Ge", "Ge", "Ge", "Ge", "Ge", "Ge", "Ge", "Ge", "Ge", "Ge", "Ge", "Ge", "Ge", "Ge", "Ge", "Ge", "Ge", "Ge", "Ge", "Ge", "Ge", "Ge", "Ge", "Ge", "Ge", "Ge", "Ge", "Ge", "Ge", "Ge", "Ge", "Ge", "Ge", "Ge", "Ge", "Ge", "Ge", "Ge", "Ge", "Ge", "Ge", "Ge", "Ge", "Ge", "Ge", "Ge", "Ge", "Ge", "Ge", "Ge", "Ge", "Ge", "Ge", "Y", "Y", "Y", "Y", "Ge", "Ge", "Rh", "Rh", "Rh", "Rh", "Rh", "Y", "Y", "Y", "Y", "Y", "Rh", "Rh", "Rh", "Rh", "Rh", "Y", "Y", "Y", "Y", "Y", "Rh", "Rh", "Rh", "Rh", "Rh"], "cartesian_positions_angstrom": [[6.826, 1.776, -15.565], [3.417, 0.54, -15.316], [2.05, 3.698, -15.426], [0.484, 6.727, -15.445], [5.517, 4.984, -15.386], [3.346, 6.048, -13.98], [4.407, 2.594, -13.898], [5.674, 7.661, -13.782], [7.739, 3.662, -13.546], [0.407, 0.68, -13.43], [7.13, 5.968, -12.903], [2.025, 2.326, -12.877], [6.334, 1.811, -12.611], [1.507, 6.1, -12.422], [3.796, 0.064, -11.699], [3.962, 4.144, -11.654], [8.003, 3.978, -10.814], [7.968, 8.02, -10.79], [5.759, 6.032, -10.219], [2.025, 2.043, -10.106], [2.123, 6.025, -10.063], [5.654, 2.018, -10.064], [5.951, 4.077, -8.579], [5.924, 8.002, -8.593], [2.094, 8.048, -8.566], [2.102, 4.02, -8.551], [8.023, 0.006, -7.184], [8.034, 4.007, -7.17], [4.019, 8.031, -7.071], [4.037, 4.015, -7.069], [4.012, 6.022, -5.663], [4.018, 2.008, -5.661], [0.003, 6.023, -5.726], [-0.004, 2.002, -5.719], [6.02, 2.007, -4.257], [6.02, 6.02, -4.257], [2.007, 2.007, -4.257], [2.007, 6.02, -4.257], [6.02, 4.013, -2.838], [6.02, 8.027, -2.838], [2.007, 4.013, -2.838], [2.007, 8.027, -2.838], [0.0, 0.0, -1.419], [0.0, 4.013, -1.419], [4.013, 0.0, -1.419], [4.013, 4.013, -1.419], [0.0, 2.007, 0.0], [0.0, 6.02, 0.0], [4.013, 2.007, 0.0], [4.013, 6.02, 0.0], [2.007, 6.02, 1.419], [2.007, 2.007, 1.419], [6.02, 6.02, 1.419], [6.02, 2.007, 1.419], [2.007, 8.027, 2.838], [2.007, 4.013, 2.838], [6.02, 8.027, 2.838], [6.02, 4.013, 2.838], [4.013, 4.013, 4.257], [4.013, 0.0, 4.257], [8.027, 4.013, 4.257], [8.027, 0.0, 4.257], [4.015, 5.999, 5.697], [4.008, 2.026, 5.693], [8.031, 5.998, 5.693], [8.023, 2.026, 5.694], [1.999, 2.336, 7.155], [2.007, 5.686, 7.16], [6.012, 2.23, 7.143], [6.03, 5.798, 7.148], [1.99, 8.024, 8.081], [6.009, 0.003, 8.411], [6.012, 4.001, 10.438], [-0.074, 1.934, 9.4], [-0.047, 6.149, 9.418], [4.041, 1.893, 9.393], [4.076, 6.088, 9.383], [2.007, 4.007, 10.489], [2.022, 0.008, 10.543], [4.06, 3.41, 11.74], [7.973, 4.61, 11.721], [6.029, 0.02, 11.001], [2.626, 6.048, 11.743], [1.38, 1.973, 11.763], [6.765, 2.361, 12.942], [5.279, 5.684, 12.896], [0.35, 7.273, 12.953], [3.66, 0.77, 12.973], [2.004, 4.032, 13.584], [7.516, 4.84, 14.714], [4.499, 3.156, 14.736], [1.198, 1.533, 14.785], [6.029, -0.008, 14.631], [2.825, 6.52, 14.759], [5.185, 5.599, 16.259], [2.03, 3.986, 16.612], [6.851, 2.389, 16.329], [3.62, 0.808, 16.362], [0.413, 7.198, 16.334], [7.545, 4.825, 17.969], [4.408, 3.135, 18.026], [1.275, 1.672, 18.164], [6.064, -0.029, 17.972], [2.743, 6.477, 18.05]]}, "structure_relaxed_in_r2scan": {"lattice_angstrom": [[8.027, 0.0, 0.0], [0.0, 8.027, 0.0], [-1.704, 3.713, 35.063]], "species": ["Y", "Y", "Y", "Y", "Y", "Ge", "Rh", "Rh", "Rh", "Rh", "Ge", "Ge", "Ge", "Rh", "Y", "Y", "Y", "Y", "Ge", "Ge", "Ge", "Ge", "Ge", "Ge", "Ge", "Ge", "Ge", "Ge", "Ge", "Ge", "Ge", "Ge", "Ge", "Ge", "Ge", "Ge", "Ge", "Ge", "Ge", "Ge", "Ge", "Ge", "Ge", "Ge", "Ge", "Ge", "Ge", "Ge", "Ge", "Ge", "Ge", "Ge", "Ge", "Ge", "Ge", "Ge", "Ge", "Ge", "Ge", "Ge", "Ge", "Ge", "Ge", "Ge", "Ge", "Ge", "Ge", "Ge", "Ge", "Ge", "Ge", "Ge", "Ge", "Y", "Y", "Y", "Y", "Ge", "Ge", "Rh", "Rh", "Rh", "Rh", "Rh", "Y", "Y", "Y", "Y", "Y", "Rh", "Rh", "Rh", "Rh", "Rh", "Y", "Y", "Y", "Y", "Y", "Rh", "Rh", "Rh", "Rh", "Rh"], "cartesian_positions_angstrom": [[6.824, 1.781, -15.556], [3.372, 0.549, -15.293], [2.071, 3.729, -15.384], [0.498, 6.744, -15.434], [5.533, 4.996, -15.382], [3.394, 6.051, -13.941], [4.381, 2.542, -13.905], [5.702, 7.672, -13.795], [7.772, 3.642, -13.549], [0.395, 0.73, -13.429], [7.144, 5.973, -12.894], [2.029, 2.339, -12.801], [6.32, 1.836, -12.599], [1.504, 6.129, -12.448], [3.827, 0.025, -11.658], [4.0, 4.15, -11.65], [8.031, 3.998, -10.848], [7.99, 8.027, -10.832], [5.757, 6.039, -10.196], [2.019, 2.027, -10.082], [2.127, 6.022, -10.091], [5.667, 2.018, -10.075], [5.96, 4.075, -8.585], [5.944, 8.011, -8.581], [2.07, 7.996, -8.554], [2.08, 4.037, -8.557], [8.023, 0.006, -7.159], [8.032, 4.012, -7.156], [4.014, 8.02, -7.074], [4.032, 4.005, -7.078], [4.016, 6.012, -5.665], [4.016, 2.003, -5.664], [-0.0, 6.02, -5.716], [-0.01, 2.009, -5.714], [6.02, 2.007, -4.257], [6.02, 6.02, -4.257], [2.007, 2.007, -4.257], [2.007, 6.02, -4.257], [6.02, 4.013, -2.838], [6.02, 8.027, -2.838], [2.007, 4.013, -2.838], [2.007, 8.027, -2.838], [0.0, 0.0, -1.419], [0.0, 4.013, -1.419], [4.013, 0.0, -1.419], [4.013, 4.013, -1.419], [0.0, 2.007, 0.0], [0.0, 6.02, 0.0], [4.013, 2.007, 0.0], [4.013, 6.02, 0.0], [2.007, 6.02, 1.419], [2.007, 2.007, 1.419], [6.02, 6.02, 1.419], [6.02, 2.007, 1.419], [2.007, 8.027, 2.838], [2.007, 4.013, 2.838], [6.02, 8.027, 2.838], [6.02, 4.013, 2.838], [4.013, 4.013, 4.257], [4.013, 0.0, 4.257], [8.027, 4.013, 4.257], [8.027, 0.0, 4.257], [4.027, 6.003, 5.697], [4.021, 2.025, 5.692], [8.014, 6.003, 5.687], [8.009, 2.025, 5.697], [2.005, 2.374, 7.139], [1.997, 5.651, 7.13], [6.008, 2.342, 7.156], [6.032, 5.681, 7.149], [1.999, 8.024, 8.06], [6.014, -0.001, 8.446], [6.021, 4.019, 10.445], [-0.063, 1.93, 9.359], [-0.038, 6.179, 9.385], [4.036, 1.842, 9.381], [4.056, 6.075, 9.327], [2.02, 4.002, 10.428], [2.004, 0.003, 10.54], [4.073, 3.42, 11.695], [7.988, 4.596, 11.676], [6.056, 0.046, 11.077], [2.63, 6.024, 11.688], [1.395, 2.002, 11.717], [6.767, 2.355, 12.92], [5.286, 5.712, 12.871], [0.358, 7.285, 12.938], [3.662, 0.762, 12.947], [2.013, 4.035, 13.543], [7.55, 4.868, 14.719], [4.48, 3.151, 14.743], [1.181, 1.558, 14.793], [6.033, -0.001, 14.616], [2.853, 6.502, 14.762], [5.192, 5.606, 16.226], [2.037, 3.985, 16.609], [6.854, 2.391, 16.298], [3.627, 0.806, 16.325], [0.415, 7.2, 16.318], [7.534, 4.837, 17.921], [4.417, 3.122, 17.974], [1.274, 1.658, 18.133], [6.064, -0.023, 17.924], [2.751, 6.47, 17.991]]}}, {"contact_face": "(110)", "contact_strains_percent": [3.4, -5.6], "area_angstrom2": 80.5, "formula": "Ge86Rh26Y30", "electron_barrier_eV": 0.25, "hole_barrier_eV": 0.4, "interface_energy_J_per_m2": -0.21, "rough_electron_barriers_at_the_semiconductors_upper_and_lower_faces_from_the_field_in_its_middle_eV": [0.14, 0.35], "k_mesh": [6, 2, 1], "largest_force_eV_per_angstrom": 0.116, "relaxation_settled": true, "thickest_mixed_layer_angstrom": 3.2, "contact_atoms": 56, "contact_atoms_over_3.6_angstrom_from_the_semiconductors": 22, "structure_from_the_learned_potential": {"lattice_angstrom": [[4.013, 4.013, 0.0], [-12.04, 8.027, 0.0], [-3.84, 1.42, 37.947]], "species": ["Rh", "Y", "Rh", "Y", "Y", "Y", "Y", "Rh", "Rh", "Rh", "Ge", "Ge", "Rh", "Y", "Ge", "Rh", "Y", "Y", "Y", "Rh", "Rh", "Ge", "Ge", "Ge", "Ge", "Y", "Ge", "Ge", "Ge", "Ge", "Ge", "Ge", "Ge", "Ge", "Ge", "Ge", "Ge", "Ge", "Ge", "Ge", "Ge", "Ge", "Ge", "Ge", "Ge", "Ge", "Ge", "Ge", "Ge", "Ge", "Ge", "Ge", "Ge", "Ge", "Ge", "Ge", "Ge", "Ge", "Ge", "Ge", "Ge", "Ge", "Ge", "Ge", "Ge", "Ge", "Ge", "Ge", "Ge", "Ge", "Ge", "Ge", "Ge", "Ge", "Ge", "Ge", "Ge", "Ge", "Ge", "Ge", "Ge", "Ge", "Ge", "Ge", "Ge", "Ge", "Ge", "Ge", "Ge", "Ge", "Ge", "Ge", "Ge", "Ge", "Ge", "Ge", "Ge", "Ge", "Ge", "Ge", "Ge", "Y", "Y", "Y", "Y", "Y", "Rh", "Rh", "Ge", "Ge", "Ge", "Ge", "Rh", "Rh", "Y", "Rh", "Y", "Y", "Y", "Rh", "Y", "Rh", "Rh", "Rh", "Rh", "Rh", "Rh", "Y", "Y", "Y", "Y", "Y", "Rh", "Rh", "Rh", "Rh", "Rh", "Y", "Y", "Y", "Y", "Y"], "cartesian_positions_angstrom": [[-6.679, 8.136, -15.997], [-5.39, 5.195, -16.011], [-9.828, 8.828, -15.936], [1.044, 3.684, -15.938], [-2.13, 4.492, -15.885], [-8.64, 6.093, -15.857], [-7.825, 10.854, -15.673], [-3.489, 7.278, -15.737], [-0.108, 6.484, -15.707], [-0.873, 1.632, -15.633], [-8.271, 8.42, -13.944], [-7.043, 5.133, -13.65], [-4.031, 4.911, -13.592], [-5.466, 7.562, -13.506], [2.54, 3.878, -13.394], [-0.053, 4.212, -13.387], [-1.798, 6.619, -13.233], [1.111, 1.213, -13.214], [-2.361, 2.62, -13.155], [-9.152, 6.372, -12.689], [-8.06, 10.278, -12.207], [-4.042, 5.874, -11.333], [-3.852, 8.718, -11.302], [-0.07, 2.953, -11.177], [-0.074, 5.409, -11.09], [-8.037, 7.855, -10.747], [-6.368, 10.239, -10.45], [2.226, 2.266, -10.36], [-6.016, 5.787, -9.909], [-2.016, 2.088, -9.884], [-2.089, 5.938, -9.798], [-10.104, 8.189, -8.726], [-5.986, 8.126, -8.685], [2.135, 4.023, -8.6], [-1.969, 7.933, -8.381], [-2.095, 3.982, -8.367], [-8.042, 8.049, -7.229], [0.064, 3.996, -7.162], [-11.984, 8.061, -7.128], [-4.058, 8.046, -7.121], [-4.036, 3.983, -6.939], [0.018, 2.025, -5.688], [-8.039, 6.06, -5.717], [-8.011, 10.035, -5.724], [0.006, 5.949, -5.647], [-4.034, 6.054, -5.655], [-6.02, 10.033, -4.257], [-2.007, 6.02, -4.257], [-6.02, 6.02, -4.257], [2.007, 2.007, -4.257], [-2.007, 2.007, -4.257], [-10.033, 8.027, -2.838], [-2.007, 8.027, -2.838], [-6.02, 8.027, -2.838], [2.007, 4.013, -2.838], [-2.007, 4.013, -2.838], [-4.013, 8.027, -1.419], [0.0, 4.013, -1.419], [-4.013, 4.013, -1.419], [-8.027, 8.027, -1.419], [4.013, 4.013, -1.419], [-8.027, 6.02, 0.0], [0.0, 6.02, 0.0], [-4.013, 6.02, 0.0], [-8.027, 10.033, 0.0], [0.0, 2.007, 0.0], [-2.007, 6.02, 1.419], [2.007, 2.007, 1.419], [-2.007, 2.007, 1.419], [-6.02, 6.02, 1.419], [-6.02, 10.033, 1.419], [-2.007, 8.027, 2.838], [2.007, 4.013, 2.838], [-2.007, 4.013, 2.838], [-6.02, 8.027, 2.838], [-10.033, 8.027, 2.838], [0.0, 4.013, 4.257], [-8.027, 8.027, 4.257], [4.013, 4.013, 4.257], [-4.013, 4.013, 4.257], [-4.013, 8.027, 4.257], [0.014, 6.02, 5.697], [-8.023, 10.038, 5.685], [-0.043, 2.015, 5.684], [-3.975, 6.007, 5.714], [-8.047, 6.019, 5.671], [-6.042, 5.912, 7.069], [1.982, 2.097, 7.068], [-6.02, 10.034, 7.127], [-1.951, 6.004, 7.183], [-2.022, 2.06, 7.17], [-6.03, 7.897, 8.467], [-10.065, 8.161, 8.485], [1.984, 4.056, 8.587], [-2.024, 8.008, 8.649], [-1.992, 4.042, 8.717], [-8.025, 7.951, 10.041], [-4.064, 4.661, 10.069], [-4.057, 7.702, 10.095], [-0.044, 0.288, 10.077], [0.078, 4.486, 10.136], [-6.094, 10.02, 10.444], [2.078, 2.072, 11.274], [-1.856, 2.319, 11.436], [-1.905, 6.222, 11.606], [-6.219, 6.258, 11.948], [-4.298, 8.498, 12.371], [-7.514, 8.833, 12.565], [-4.032, 4.177, 12.658], [-7.779, 11.632, 12.679], [0.292, 4.037, 12.7], [-9.116, 6.857, 12.994], [-1.885, 4.512, 13.844], [2.279, 3.853, 14.234], [-2.407, 7.745, 14.639], [-4.466, 5.815, 14.502], [-0.081, 2.005, 14.733], [-3.478, 2.186, 14.719], [-5.658, 8.413, 14.827], [-7.586, 6.403, 14.82], [-8.912, 9.22, 14.858], [-6.796, 11.137, 14.94], [-1.69, 2.254, 17.153], [-10.507, 9.492, 17.224], [-0.81, 7.065, 17.184], [-3.948, 7.924, 17.159], [-7.228, 8.742, 17.23], [0.359, 4.222, 17.311], [-8.506, 11.56, 17.204], [-2.796, 5.044, 16.87], [-5.952, 5.916, 17.198], [-9.214, 6.717, 17.288], [1.928, 3.874, 19.674], [-6.869, 11.121, 19.638], [-1.224, 4.662, 19.615], [-4.378, 5.496, 19.573], [-7.57, 6.248, 19.629], [-0.061, 1.869, 19.632], [-8.826, 9.116, 19.638], [-3.26, 2.687, 19.636], [-2.384, 7.476, 19.62], [-5.6, 8.265, 19.649]]}, "structure_relaxed_in_r2scan": {"lattice_angstrom": [[4.013, 4.013, 0.0], [-12.04, 8.027, 0.0], [-3.827, 1.43, 37.985]], "species": ["Rh", "Y", "Rh", "Y", "Y", "Y", "Y", "Rh", "Rh", "Rh", "Ge", "Ge", "Rh", "Y", "Ge", "Rh", "Y", "Y", "Y", "Rh", "Rh", "Ge", "Ge", "Ge", "Ge", "Y", "Ge", "Ge", "Ge", "Ge", "Ge", "Ge", "Ge", "Ge", "Ge", "Ge", "Ge", "Ge", "Ge", "Ge", "Ge", "Ge", "Ge", "Ge", "Ge", "Ge", "Ge", "Ge", "Ge", "Ge", "Ge", "Ge", "Ge", "Ge", "Ge", "Ge", "Ge", "Ge", "Ge", "Ge", "Ge", "Ge", "Ge", "Ge", "Ge", "Ge", "Ge", "Ge", "Ge", "Ge", "Ge", "Ge", "Ge", "Ge", "Ge", "Ge", "Ge", "Ge", "Ge", "Ge", "Ge", "Ge", "Ge", "Ge", "Ge", "Ge", "Ge", "Ge", "Ge", "Ge", "Ge", "Ge", "Ge", "Ge", "Ge", "Ge", "Ge", "Ge", "Ge", "Ge", "Ge", "Y", "Y", "Y", "Y", "Y", "Rh", "Rh", "Ge", "Ge", "Ge", "Ge", "Rh", "Rh", "Y", "Rh", "Y", "Y", "Y", "Rh", "Y", "Rh", "Rh", "Rh", "Rh", "Rh", "Rh", "Y", "Y", "Y", "Y", "Y", "Rh", "Rh", "Rh", "Rh", "Rh", "Y", "Y", "Y", "Y", "Y"], "cartesian_positions_angstrom": [[-6.731, 8.153, -15.96], [-5.416, 5.217, -15.995], [-9.83, 8.806, -15.904], [1.021, 3.644, -15.893], [-2.157, 4.486, -15.887], [-8.676, 6.088, -15.864], [-7.844, 10.869, -15.699], [-3.497, 7.293, -15.717], [-0.121, 6.482, -15.714], [-0.932, 1.607, -15.744], [-8.287, 8.41, -13.926], [-7.078, 5.142, -13.634], [-4.04, 4.868, -13.566], [-5.502, 7.557, -13.477], [2.557, 3.855, -13.388], [0.011, 4.236, -13.32], [-1.788, 6.612, -13.244], [1.106, 1.209, -13.187], [-2.324, 2.614, -13.177], [-9.134, 6.382, -12.644], [-8.063, 10.245, -12.173], [-4.005, 5.884, -11.332], [-3.802, 8.698, -11.283], [-0.069, 2.96, -11.142], [-0.054, 5.414, -11.067], [-8.058, 7.832, -10.691], [-6.37, 10.214, -10.429], [2.23, 2.243, -10.341], [-5.978, 5.817, -9.912], [-2.015, 2.091, -9.869], [-2.062, 5.977, -9.79], [-10.102, 8.152, -8.682], [-5.968, 8.143, -8.666], [2.113, 4.008, -8.591], [-1.951, 7.957, -8.374], [-2.089, 3.999, -8.377], [-8.031, 8.038, -7.218], [0.052, 3.997, -7.157], [-12.002, 8.051, -7.108], [-4.033, 8.038, -7.106], [-4.02, 3.991, -6.932], [0.013, 2.025, -5.684], [-8.035, 6.054, -5.709], [-8.011, 10.022, -5.721], [0.009, 5.954, -5.648], [-4.033, 6.048, -5.643], [-6.02, 10.033, -4.257], [-2.007, 6.02, -4.257], [-6.02, 6.02, -4.257], [2.007, 2.007, -4.257], [-2.007, 2.007, -4.257], [-10.033, 8.027, -2.838], [-2.007, 8.027, -2.838], [-6.02, 8.027, -2.838], [2.007, 4.013, -2.838], [-2.007, 4.013, -2.838], [-4.013, 8.027, -1.419], [0.0, 4.013, -1.419], [-4.013, 4.013, -1.419], [-8.027, 8.027, -1.419], [4.013, 4.013, -1.419], [-8.027, 6.02, 0.0], [0.0, 6.02, 0.0], [-4.013, 6.02, 0.0], [-8.027, 10.033, 0.0], [0.0, 2.007, 0.0], [-2.007, 6.02, 1.419], [2.007, 2.007, 1.419], [-2.007, 2.007, 1.419], [-6.02, 6.02, 1.419], [-6.02, 10.033, 1.419], [-2.007, 8.027, 2.838], [2.007, 4.013, 2.838], [-2.007, 4.013, 2.838], [-6.02, 8.027, 2.838], [-10.033, 8.027, 2.838], [0.0, 4.013, 4.257], [-8.027, 8.027, 4.257], [4.013, 4.013, 4.257], [-4.013, 4.013, 4.257], [-4.013, 8.027, 4.257], [0.015, 6.023, 5.691], [-8.003, 10.047, 5.682], [-0.036, 2.013, 5.68], [-3.966, 6.007, 5.714], [-8.042, 6.022, 5.654], [-6.043, 5.918, 7.037], [1.998, 2.104, 7.043], [-5.994, 10.043, 7.118], [-1.943, 5.996, 7.182], [-2.018, 2.033, 7.157], [-6.024, 7.89, 8.433], [-9.98, 8.191, 8.482], [1.983, 4.039, 8.588], [-2.049, 8.022, 8.629], [-2.009, 4.03, 8.732], [-7.959, 7.927, 10.065], [-4.108, 4.711, 10.06], [-4.068, 7.601, 10.074], [0.014, 0.363, 9.988], [0.067, 4.607, 10.097], [-6.05, 10.02, 10.374], [2.154, 2.058, 11.28], [-1.822, 2.249, 11.478], [-1.935, 6.172, 11.656], [-6.223, 6.283, 12.005], [-4.257, 8.488, 12.34], [-7.456, 8.938, 12.559], [-4.056, 4.137, 12.612], [-7.579, 11.735, 12.502], [0.246, 3.992, 12.622], [-9.109, 6.827, 12.948], [-1.912, 4.463, 13.849], [2.4, 3.855, 13.824], [-2.42, 7.724, 14.644], [-4.446, 5.764, 14.5], [-0.131, 1.991, 14.72], [-3.503, 2.143, 14.668], [-5.682, 8.394, 14.827], [-7.624, 6.382, 14.807], [-8.948, 9.208, 14.862], [-6.857, 11.149, 14.824], [-1.707, 2.257, 17.188], [-10.529, 9.486, 17.233], [-0.843, 7.055, 17.141], [-3.994, 7.896, 17.171], [-7.258, 8.704, 17.242], [0.322, 4.236, 17.311], [-8.538, 11.566, 17.198], [-2.818, 5.018, 16.884], [-5.985, 5.884, 17.222], [-9.26, 6.706, 17.272], [1.924, 3.883, 19.684], [-6.879, 11.13, 19.642], [-1.242, 4.668, 19.65], [-4.421, 5.474, 19.616], [-7.6, 6.258, 19.654], [-0.071, 1.879, 19.651], [-8.838, 9.121, 19.65], [-3.276, 2.701, 19.636], [-2.422, 7.436, 19.633], [-5.619, 8.273, 19.679]]}}, {"contact_face": "(110)", "contact_strains_percent": [1.8, -4.1], "area_angstrom2": 96.6, "formula": "Ge97Rh33Y36", "electron_barrier_eV": 0.47, "hole_barrier_eV": 0.18, "interface_energy_J_per_m2": -0.11, "k_mesh": [6, 2, 1], "largest_force_eV_per_angstrom": 0.103, "relaxation_settled": true, "thickest_mixed_layer_angstrom": 3.2, "contact_atoms": 69, "contact_atoms_over_3.6_angstrom_from_the_semiconductors": 32, "structure_from_the_learned_potential": {"lattice_angstrom": [[4.013, 4.013, 0.0], [-12.04, 12.04, 0.0], [-5.5, 5.18, 37.229]], "species": ["Rh", "Rh", "Rh", "Y", "Y", "Y", "Y", "Rh", "Rh", "Y", "Rh", "Y", "Ge", "Ge", "Ge", "Rh", "Rh", "Rh", "Ge", "Y", "Y", "Rh", "Ge", "Y", "Y", "Ge", "Ge", "Y", "Y", "Ge", "Ge", "Ge", "Ge", "Ge", "Ge", "Ge", "Ge", "Ge", "Ge", "Ge", "Ge", "Ge", "Ge", "Ge", "Ge", "Ge", "Ge", "Ge", "Ge", "Ge", "Ge", "Ge", "Ge", "Ge", "Ge", "Ge", "Ge", "Ge", "Ge", "Ge", "Ge", "Ge", "Ge", "Ge", "Ge", "Ge", "Ge", "Ge", "Ge", "Ge", "Ge", "Ge", "Ge", "Ge", "Ge", "Ge", "Ge", "Ge", "Ge", "Ge", "Ge", "Ge", "Ge", "Ge", "Ge", "Ge", "Ge", "Ge", "Ge", "Ge", "Ge", "Ge", "Ge", "Ge", "Ge", "Ge", "Ge", "Ge", "Ge", "Ge", "Ge", "Ge", "Ge", "Ge", "Ge", "Ge", "Ge", "Ge", "Ge", "Ge", "Ge", "Ge", "Ge", "Y", "Ge", "Ge", "Ge", "Y", "Rh", "Ge", "Y", "Y", "Y", "Y", "Rh", "Rh", "Rh", "Rh", "Ge", "Ge", "Rh", "Y", "Y", "Rh", "Y", "Rh", "Y", "Rh", "Rh", "Y", "Y", "Rh", "Rh", "Rh", "Rh", "Rh", "Rh", "Rh", "Y", "Y", "Y", "Y", "Y", "Y", "Rh", "Rh", "Rh", "Rh", "Rh", "Rh", "Y", "Y", "Y", "Y", "Y", "Y"], "cartesian_positions_angstrom": [[-6.864, 14.32, -15.972], [-1.751, 3.757, -15.722], [-4.278, 9.13, -15.916], [-2.978, 6.628, -15.874], [-5.642, 11.744, -15.806], [-6.323, 7.086, -15.924], [-0.468, 0.705, -15.612], [1.42, 2.803, -15.549], [-0.903, 8.545, -15.67], [-9.02, 12.401, -15.566], [-7.613, 9.82, -15.699], [0.274, 5.77, -15.27], [-0.417, 3.012, -13.764], [-5.728, 9.336, -13.858], [-9.579, 9.952, -13.722], [-8.117, 14.294, -13.639], [-3.966, 11.861, -13.587], [-4.759, 7.086, -13.6], [2.006, 3.658, -13.2], [-2.854, 4.689, -13.212], [-2.608, 8.92, -13.052], [1.93, 5.959, -12.367], [-0.572, 6.585, -12.329], [-7.268, 11.338, -12.455], [-10.984, 12.662, -12.283], [-8.169, 13.85, -11.244], [-4.383, 6.364, -11.33], [0.047, 4.036, -10.965], [-7.82, 8.042, -11.048], [-9.902, 10.083, -10.203], [-2.128, 6.088, -10.232], [-5.908, 10.091, -10.09], [-1.673, 1.883, -10.028], [-2.299, 9.94, -9.9], [1.867, 1.995, -9.819], [-2.007, 4.007, -8.659], [-6.025, 12.08, -8.603], [-10.034, 11.962, -8.535], [-2.012, 7.946, -8.568], [-5.996, 8.08, -8.532], [2.037, 4.016, -8.439], [-3.991, 3.998, -7.172], [-8.017, 12.044, -7.127], [-4.024, 12.086, -7.122], [-0.043, 4.052, -7.114], [-3.994, 8.003, -7.102], [-11.998, 12.005, -7.056], [-8.02, 10.051, -5.68], [-8.028, 14.018, -5.662], [-4.017, 5.994, -5.694], [-4.011, 10.053, -5.703], [-0.001, 2.02, -5.69], [0.004, 6.041, -5.682], [-2.007, 10.033, -4.257], [-6.02, 10.033, -4.257], [2.007, 6.02, -4.257], [-2.007, 6.02, -4.257], [-6.02, 14.047, -4.257], [2.007, 2.007, -4.257], [-6.02, 8.027, -2.838], [-6.02, 12.04, -2.838], [-2.007, 4.013, -2.838], [-2.007, 8.027, -2.838], [-10.033, 12.04, -2.838], [2.007, 4.013, -2.838], [0.0, 8.027, -1.419], [-4.013, 8.027, -1.419], [4.013, 4.013, -1.419], [0.0, 4.013, -1.419], [-4.013, 12.04, -1.419], [-8.027, 12.04, -1.419], [-4.013, 6.02, 0.0], [-4.013, 10.033, 0.0], [0.0, 2.007, 0.0], [0.0, 6.02, 0.0], [-8.027, 10.033, 0.0], [-8.027, 14.047, 0.0], [2.007, 6.02, 1.419], [-2.007, 6.02, 1.419], [-6.02, 14.047, 1.419], [2.007, 2.007, 1.419], [-2.007, 10.033, 1.419], [-6.02, 10.033, 1.419], [-2.007, 4.013, 2.838], [-2.007, 8.027, 2.838], [-10.033, 12.04, 2.838], [2.007, 4.013, 2.838], [-6.02, 8.027, 2.838], [-6.02, 12.04, 2.838], [4.013, 4.013, 4.257], [0.0, 4.013, 4.257], [-4.013, 12.04, 4.257], [-8.027, 12.04, 4.257], [0.0, 8.027, 4.257], [-4.013, 8.027, 4.257], [-0.028, 2.018, 5.726], [-0.016, 6.022, 5.721], [-8.034, 10.018, 5.681], [-7.944, 14.053, 5.678], [-3.992, 5.999, 5.692], [-4.079, 10.045, 5.623], [-2.084, 10.048, 6.984], [-6.04, 10.092, 7.095], [-5.966, 13.979, 7.186], [-9.95, 14.023, 7.066], [-1.999, 5.881, 7.191], [1.954, 6.049, 7.238], [-2.188, 8.025, 8.347], [-6.097, 8.034, 8.428], [-9.648, 11.982, 8.559], [-6.188, 11.976, 8.692], [2.08, 3.961, 8.657], [-1.984, 4.044, 8.99], [0.138, 1.93, 9.355], [-0.314, 8.305, 9.812], [-4.124, 7.793, 9.837], [-7.98, 8.042, 10.018], [-7.975, 14.107, 9.909], [-10.064, 12.143, 10.93], [-9.339, 9.756, 11.247], [0.802, 5.196, 11.179], [-5.973, 10.31, 11.369], [-6.134, 6.22, 11.658], [-2.592, 5.798, 11.659], [-1.166, 3.071, 11.637], [2.09, 2.778, 11.762], [-0.544, 7.651, 12.092], [-4.019, 8.285, 12.179], [-0.189, 0.637, 11.997], [-8.404, 11.563, 12.693], [-10.41, 12.415, 13.809], [-8.768, 8.883, 14.046], [0.502, 2.877, 14.011], [-0.847, 5.394, 14.106], [-8.054, 14.199, 13.848], [-4.191, 5.901, 14.242], [-2.801, 3.329, 14.143], [2.51, 4.81, 14.09], [-3.529, 10.421, 14.345], [-5.522, 8.41, 14.425], [-2.172, 7.94, 14.376], [-6.657, 10.965, 14.253], [-7.238, 8.873, 16.681], [-3.895, 8.186, 16.807], [-6.467, 13.546, 16.416], [-1.116, 2.943, 16.535], [2.276, 2.3, 16.361], [-0.489, 7.572, 16.702], [-5.194, 10.865, 16.798], [-5.885, 6.183, 16.846], [-8.532, 11.58, 16.318], [0.867, 4.974, 16.573], [0.232, 0.32, 16.425], [-2.512, 5.558, 16.652], [-3.598, 10.536, 19.3], [-4.223, 5.813, 19.212], [-6.842, 11.24, 19.116], [2.592, 4.553, 18.921], [-10.1, 11.982, 18.88], [-0.768, 5.239, 19.04], [-5.568, 8.532, 19.262], [-2.218, 7.786, 19.123], [-8.881, 9.266, 19.092], [0.584, 2.58, 18.918], [-8.096, 13.957, 18.794], [-2.736, 3.244, 19.018]]}, "structure_relaxed_in_r2scan": {"lattice_angstrom": [[4.013, 4.013, 0.0], [-12.04, 12.04, 0.0], [-5.518, 5.159, 37.287]], "species": ["Rh", "Rh", "Rh", "Y", "Y", "Y", "Y", "Rh", "Rh", "Y", "Rh", "Y", "Ge", "Ge", "Ge", "Rh", "Rh", "Rh", "Ge", "Y", "Y", "Rh", "Ge", "Y", "Y", "Ge", "Ge", "Y", "Y", "Ge", "Ge", "Ge", "Ge", "Ge", "Ge", "Ge", "Ge", "Ge", "Ge", "Ge", "Ge", "Ge", "Ge", "Ge", "Ge", "Ge", "Ge", "Ge", "Ge", "Ge", "Ge", "Ge", "Ge", "Ge", "Ge", "Ge", "Ge", "Ge", "Ge", "Ge", "Ge", "Ge", "Ge", "Ge", "Ge", "Ge", "Ge", "Ge", "Ge", "Ge", "Ge", "Ge", "Ge", "Ge", "Ge", "Ge", "Ge", "Ge", "Ge", "Ge", "Ge", "Ge", "Ge", "Ge", "Ge", "Ge", "Ge", "Ge", "Ge", "Ge", "Ge", "Ge", "Ge", "Ge", "Ge", "Ge", "Ge", "Ge", "Ge", "Ge", "Ge", "Ge", "Ge", "Ge", "Ge", "Ge", "Ge", "Ge", "Ge", "Ge", "Ge", "Ge", "Ge", "Y", "Ge", "Ge", "Ge", "Y", "Rh", "Ge", "Y", "Y", "Y", "Y", "Rh", "Rh", "Rh", "Rh", "Ge", "Ge", "Rh", "Y", "Y", "Rh", "Y", "Rh", "Y", "Rh", "Rh", "Y", "Y", "Rh", "Rh", "Rh", "Rh", "Rh", "Rh", "Rh", "Y", "Y", "Y", "Y", "Y", "Y", "Rh", "Rh", "Rh", "Rh", "Rh", "Rh", "Y", "Y", "Y", "Y", "Y", "Y"], "cartesian_positions_angstrom": [[-6.874, 14.32, -15.973], [-1.733, 3.822, -15.709], [-4.27, 9.147, -15.903], [-2.956, 6.631, -15.87], [-5.65, 11.743, -15.789], [-6.319, 7.106, -15.902], [-0.492, 0.683, -15.621], [1.39, 2.733, -15.472], [-0.915, 8.579, -15.736], [-9.026, 12.359, -15.583], [-7.615, 9.81, -15.758], [0.304, 5.847, -15.275], [-0.441, 3.003, -13.774], [-5.691, 9.346, -13.85], [-9.642, 9.924, -13.728], [-8.185, 14.263, -13.654], [-3.946, 11.884, -13.581], [-4.696, 7.106, -13.559], [1.994, 3.648, -13.165], [-2.802, 4.755, -13.191], [-2.542, 8.904, -13.049], [1.977, 5.939, -12.328], [-0.472, 6.636, -12.211], [-7.377, 11.228, -12.419], [-11.021, 12.678, -12.315], [-8.151, 13.804, -11.278], [-4.321, 6.403, -11.304], [0.087, 4.025, -10.965], [-7.966, 7.937, -11.011], [-9.895, 10.116, -10.167], [-2.069, 6.069, -10.181], [-6.124, 10.085, -10.015], [-1.647, 1.904, -9.994], [-2.247, 9.949, -9.949], [1.892, 1.983, -9.824], [-1.991, 3.984, -8.603], [-6.04, 12.097, -8.553], [-10.029, 11.983, -8.509], [-2.005, 7.974, -8.562], [-6.0, 8.056, -8.547], [2.037, 4.011, -8.438], [-4.004, 3.995, -7.145], [-8.022, 12.049, -7.093], [-4.013, 12.056, -7.115], [-0.021, 4.052, -7.086], [-3.994, 8.004, -7.115], [-11.992, 12.008, -7.048], [-8.019, 10.032, -5.679], [-8.034, 14.027, -5.65], [-4.018, 6.003, -5.696], [-4.013, 10.034, -5.697], [0.0, 2.015, -5.686], [0.007, 6.039, -5.671], [-2.007, 10.033, -4.257], [-6.02, 10.033, -4.257], [2.007, 6.02, -4.257], [-2.007, 6.02, -4.257], [-6.02, 14.047, -4.257], [2.007, 2.007, -4.257], [-6.02, 8.027, -2.838], [-6.02, 12.04, -2.838], [-2.007, 4.013, -2.838], [-2.007, 8.027, -2.838], [-10.033, 12.04, -2.838], [2.007, 4.013, -2.838], [0.0, 8.027, -1.419], [-4.013, 8.027, -1.419], [4.013, 4.013, -1.419], [0.0, 4.013, -1.419], [-4.013, 12.04, -1.419], [-8.027, 12.04, -1.419], [-4.013, 6.02, 0.0], [-4.013, 10.033, 0.0], [0.0, 2.007, 0.0], [0.0, 6.02, 0.0], [-8.027, 10.033, 0.0], [-8.027, 14.047, 0.0], [2.007, 6.02, 1.419], [-2.007, 6.02, 1.419], [-6.02, 14.047, 1.419], [2.007, 2.007, 1.419], [-2.007, 10.033, 1.419], [-6.02, 10.033, 1.419], [-2.007, 4.013, 2.838], [-2.007, 8.027, 2.838], [-10.033, 12.04, 2.838], [2.007, 4.013, 2.838], [-6.02, 8.027, 2.838], [-6.02, 12.04, 2.838], [4.013, 4.013, 4.257], [0.0, 4.013, 4.257], [-4.013, 12.04, 4.257], [-8.027, 12.04, 4.257], [0.0, 8.027, 4.257], [-4.013, 8.027, 4.257], [-0.012, 2.022, 5.702], [-0.004, 6.025, 5.695], [-8.025, 10.02, 5.659], [-7.94, 14.055, 5.663], [-3.989, 5.998, 5.698], [-4.076, 10.045, 5.612], [-2.09, 10.055, 6.97], [-6.036, 10.104, 7.067], [-5.962, 13.983, 7.154], [-9.94, 14.047, 7.048], [-1.973, 5.882, 7.17], [1.976, 6.063, 7.181], [-2.169, 8.031, 8.338], [-6.088, 8.045, 8.402], [-9.583, 11.974, 8.543], [-6.228, 11.985, 8.651], [2.086, 4.016, 8.573], [-1.973, 4.03, 8.958], [0.204, 1.932, 9.361], [-0.291, 8.39, 9.778], [-4.118, 7.71, 9.796], [-7.974, 8.051, 9.975], [-7.997, 14.133, 9.935], [-10.088, 12.144, 10.898], [-9.33, 9.731, 11.233], [0.857, 5.136, 11.192], [-5.923, 10.374, 11.396], [-6.151, 6.224, 11.638], [-2.596, 5.788, 11.685], [-1.164, 3.083, 11.567], [2.093, 2.723, 11.868], [-0.562, 7.628, 12.039], [-4.029, 8.276, 12.134], [-0.18, 0.609, 11.998], [-8.376, 11.585, 12.609], [-10.405, 12.32, 13.797], [-8.81, 8.95, 14.071], [0.489, 2.835, 14.039], [-0.843, 5.376, 14.116], [-8.091, 14.162, 13.882], [-4.188, 5.909, 14.293], [-2.823, 3.324, 14.114], [2.493, 4.807, 14.067], [-3.553, 10.451, 14.329], [-5.544, 8.422, 14.406], [-2.182, 7.96, 14.349], [-6.671, 10.992, 14.233], [-7.212, 8.878, 16.729], [-3.891, 8.19, 16.824], [-6.47, 13.585, 16.439], [-1.13, 2.935, 16.55], [2.245, 2.282, 16.41], [-0.495, 7.566, 16.688], [-5.182, 10.871, 16.804], [-5.884, 6.196, 16.857], [-8.502, 11.572, 16.392], [0.862, 4.964, 16.574], [0.228, 0.289, 16.435], [-2.513, 5.551, 16.65], [-3.584, 10.542, 19.304], [-4.229, 5.801, 19.228], [-6.854, 11.252, 19.128], [2.578, 4.558, 18.96], [-10.11, 11.961, 18.908], [-0.775, 5.221, 19.058], [-5.556, 8.544, 19.331], [-2.216, 7.767, 19.143], [-8.876, 9.256, 19.129], [0.58, 2.562, 18.952], [-8.109, 13.955, 18.845], [-2.758, 3.222, 19.04]]}}], "notes_on_the_results": {"notes": ["at electron barriers under 0.28 eV the Fermi level is inside r²SCAN's own conduction band, whose electrons may hold the barrier up", "in all of its cells the two crystals have mixed, so the interface isn't abrupt: the barrier there is that of the mixed layer found, and not of the contact's own crystal and face, and the interface energy includes the heat of that reaction, as far as this thin cell and short search let it go", "the search could add or remove atoms at the chemical potentials given, as if from a reservoir, and the interface energy includes what that gained; had the two crystals been their only source, with pure elements left over, the same cells would give −0.02 J/m², or less if those elements reacted in turn"]}, "run_times": ["structure search with the learned potential PET-MAD, 5 runs (104 to 181 atoms): 599 to 857 s each on 16 vCPUs (AMD EPYC).", "r²SCAN relaxation in our DFT code (181 atoms): 173 s on 60 vCPUs (AMD EPYC).", "r²SCAN single point in our DFT code (181 atoms): 290 s on 60 vCPUs (AMD EPYC).", "r²SCAN relaxation in our DFT code, 3 runs (104 to 166 atoms): 78 to 249 s each on 16 vCPUs (AMD EPYC).", "r²SCAN single point in our DFT code (104 atoms): 141 s on 16 vCPUs (AMD EPYC).", "r²SCAN single point in our DFT code, 2 runs (142 to 166 atoms): 139 to 338 s each on 60 vCPUs (AMD EPYC, Intel Xeon)."]}